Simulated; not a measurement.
{"formula": "Ti5Zn6In", "space_group": "Immm", "property": "Bader charges", "method": {"name": "r²SCAN, with Bader's analysis of the density", "program": "our DFT code", "known_error": "In our tests on over 100 crystals, our DFT code's and VASP's mean charges of an element differed by 0.01 e in the median, and by about 0.3 e at most, in perchlorates, where our DFT code's match a calculation with all the electrons."}, "notes": ["Sites are numbered by element in the order of the structure's list, and are given only where an element's atoms differ by 0.05 e or more.", "A Bader charge is not an oxidation state: in a salt it's usually smaller, and in an alloy it also counts how the atoms share the space.", "Our own script averages the atoms' charges, and gives any maximum of the density on a bond between two like atoms of a non-metal or metalloid to those atoms.", "Electrons between the atoms, as in an electride, count as an atom's unless the density has a maximum there.", "The remaining notes are on the crystal's structure and ground state.", "r²SCAN can give a metal moments that are too large, or that the real one lacks, and can choose the wrong order."], "values": {"mean_charges_e": {"Ti": 1.02, "Zn": -0.81, "In": -0.26}, "charges_of_unlike_sites_e": {"Zn1": -0.77, "Zn2": -0.82}, "mean_basin_volumes_Å3": {"Ti": 12.3, "Zn": 18.0, "In": 20.3}}, "structure": {"cell": {"a": 4.019, "b": 7.752, "c": 12.197}, "sites": [["Ti", "2a", 0, 0, 0], ["Ti", "4i", 0, 0, 0.328], ["Ti", "4j", 0.5, 0, 0.1637], ["Zn", "4h", 0, 0.2543, 0.5], ["Zn", "8l", 0, 0.2481, 0.1704], ["In", "2d", 0.5, 0, 0.5]], "relaxed_in": "r²SCAN", "starting_structure": "a calculated one from the Alexandria database"}, "ground_state": {"method": "r²SCAN", "program": "our DFT code", "energy_above_hull_meV_per_atom": 77, "magnetic_order": "antiferromagnetic"}, "run_times": {"this_property": ["Our DFT code, r²SCAN single point with Bader charges (24 atoms, 270 k-points, spin-polarised): 1.8 min on 16 vCPUs (AMD EPYC)."]}}